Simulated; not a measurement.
{"formula": "Ba5Al3F19", "space_group": "I4/m", "property": "effective masses", "method": {"name": "r²SCAN without spin–orbit coupling or phonons, as the bare bands' conductivity masses, averaged over each edge's carriers at 300 K", "program": "The DFT code and BoltzTraP2 26.3.1", "known_error": "We have no test on bands as narrow as its holes', whose masses depend strongly on the functional, and whose real carriers often hop as small polarons, while in our tests the electrons' masses of 12 semiconductors were 8% off HSE06's."}, "notes": ["A carrier's mass is the harmonic mean over directions.", "The distance to the next band is the least at one k-point, among the states within 0.1 eV of the edge.", "A density-of-states mass gives the effective density of states at 300 K, and can lie under the conductivity mass where a band isn't parabolic.", "Values are capped at 50 mₑ. A heavier mass is only rough, and the interpolation's noise can make it far too light.", "Coordinates of k are in the reciprocal axes of the conventional cell.", "The remaining notes are on the crystal's structure and ground state.", "The gap of a halide in r²SCAN is typically 25 to 35% too narrow, by our tests."], "caution": "Some of these results are doubtful; see the notes after them.", "structure": {"cell": {"a": 14.568, "c": 7.481}, "sites": [["Ba", "4d", 0, 0.5, 0.25], ["Ba", "8h", 0.0542, 0.2138, 0], ["Ba", "8h", 0.26, 0.4136, 0], ["Al", "4e", 0, 0, 0.2533], ["Al", "8h", 0.1775, 0.6579, 0], ["F", "2a", 0, 0, 0], ["F", "2b", 0, 0, 0.5], ["F", "8h", 0.0754, 0.3833, 0], ["F", "8h", 0.1232, 0.5471, 0], ["F", "8h", 0.233, 0.2339, 0], ["F", "16i", 0.0497, 0.8884, 0.2413], ["F", "16i", 0.0949, 0.6956, 0.1688], ["F", "16i", 0.114, 0.2432, 0.3338]], "relaxed_in": "r²SCAN", "starting_structure": "a calculated one from the Materials Project"}, "values": {"electron_mass_mₑ": 0.67, "electron_masses_by_direction_mₑ": {"in the ab plane": 0.71, "along c": 0.6}, "electron_density_of_states_mass_mₑ": 0.64, "effective_density_of_conduction_states_at_300_K_per_cm3": 1.3e+19, "conduction_bottom_at": "Γ", "distance_to_the_next_conduction_band_eV": 0.31, "hole_mass_mₑ": 44, "hole_masses_by_direction_mₑ": {"in the ab plane": "over 50", "along c": 18}, "hole_density_of_states_mass_mₑ": 29, "effective_density_of_valence_states_at_300_K_per_cm3": 4e+21, "valence_top_at": "zone-boundary point k = (0.5, 0, 0.5)", "distance_to_the_next_valence_band_eV": 0.0}, "ground_state": {"method": "r²SCAN", "program": "dft", "energy_above_hull_meV_per_atom": 13, "magnetic_order": "none"}, "notes_on_the_results": {"notes": ["Holes, whose edge lies at the zone-boundary point k = (0.5, 0, 0.5): 140 mₑ in the ab plane and 18.4 along c, with a harmonic mean of 43.6. Their density-of-states mass, with all bands and valleys, is 29.4 mₑ. At the edge's own wavevector, the next band lies 0.01 eV lower. Among the states within 0.1 eV of the edge, that vertical distance falls to zero.", "A check of the slopes at some points suggests that the interpolation makes the holes about 9% too heavy."]}, "run_times": {"this_property": ["r²SCAN single point with band energies, 6 runs (54 atoms, 3×3×3 k-mesh): from 12 s (bands at 1 k-point) to 8.8 min (bands at 320 k-points) on 16 vCPUs, summing to 14 min.", "BoltzTraP2, band interpolation and Boltzmann transport (54 atoms, 26 bands, 172 irreducible k-points): 6 s on 4 vCPUs (AMD EPYC).", "Together these used 3.8 vCPU-hours."]}}